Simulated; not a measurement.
{"formula": "La2PtZn3Ge4", "space_group": "P-4m2", "property": "optical response and colour of a metal", "method": {"name": "r²SCAN", "program": "dft", "known_error": "In our tests on 21 metals, its reflectance near 633 nm missed the measured one by 4 percentage points in the median, but by 19 to 28 in copper, TiN and AuAl₂, and in an earlier test by 38 in VN."}, "notes": ["The spectrum is that of independent particles, without local fields or spin–orbit coupling. The free electrons' damping isn't calculated, but taken as 0.1 eV. The transitions between bands are smeared by 0.1 eV, and their lifetimes, which would smooth peaks and dips, are left out.", "A reflectance is a flat surface's at normal incidence, and the colour is that of its mirror reflection in daylight. They and ε are means over polarisations. The film is free-standing and has that mean ε, and the sunlight is AM1.5G. The sphere is far smaller than the wavelength, and a value for a range is a mean over photon energy.", "r²SCAN misplaces the f levels of La, so the transitions from or to them are unreliable.", "The lowest plasmon is taken as the first energy at which ε₁ rises through zero with an ε₂ under 2, or under 5 if that zero is sharp. The strongest peak of energy loss can lie far higher. Over 8 eV ε₁ often grazes zero, so the plasmon can be many eV wide, and another zero could have counted. Its energy hasn't been tested against measurement."], "structure": {"cell": {"a": 4.356, "c": 10.318}, "sites": [["La", "2g", 0, 0.5, 0.2454], ["Pt", "1a", 0, 0, 0], ["Zn", "1b", 0.5, 0.5, 0], ["Zn", "2g", 0, 0.5, 0.6313], ["Ge", "1c", 0.5, 0.5, 0.5], ["Ge", "1d", 0, 0, 0.5], ["Ge", "2g", 0, 0.5, 0.8691]], "relaxed_in": "r²SCAN", "starting_structure": "a calculated one from the Alexandria database"}, "values": {"unscreened_plasma_energy_of_free_electrons_eV": 3.95, "least_unscreened_plasma_energy_over_polarisations_eV": 2.06, "polarisation_of_plasmon_and_onset": "across c", "lowest_plasmon_eV": 14.37, "interband_onset_eV": null, "reflectance_percent": {"450 nm": 57, "550 nm": 59, "633 nm": 61, "650 nm": 61}, "permittivity_at_633_nm": {"ε1": -4.4, "ε2": 25}, "interband_ε2": {"0.5 eV": 58, "0.75 eV": 40, "1 eV": 34, "1.25 eV": 36, "1.5 eV": 31, "2 eV": 24, "3 eV": 14, "5 eV": 9.0}, "plasmonic_quality_−ε1/ε2_at_633_nm": 0.17, "colour_CIELAB": {"L*": 81, "a*": 0, "b*": 2, "C*": 2}, "sunlight_absorbed_by_an_opaque_piece_percent": 39, "daylight_through_a_10_nm_film_percent": 20, "width_of_hyperbolic_range_eV": 0.0, "absorption_of_a_small_sphere_in_water_um2_per_um3": {"400 to 700 nm": 14, "700 to 1350 nm": 4.0}, "mean_interband_ε2_from_800_to_2500_nm": 38}, "ground_state": {"method": "r²SCAN", "program": "dft", "energy_above_hull_meV_per_atom": 49, "magnetic_order": "none"}, "notes_on_the_results": {"notes": ["The free electrons' plasma energy is 3.95 eV (4.6 across c and 2.1 along c). The plasmon is given for light polarised across c, where the crystal conducts best. With the transitions between bands, the lowest plasmon lies at 14.37 eV, where that polarisation's ε₁ rises through zero and ε₂, with the free electrons' part, is 0.56.", "For light polarised across c, the ε₂ of the transitions between bands is already over 1 at 0.3 eV, the lowest energy that is looked at, so no onset is given. A clear window, in which it stays under 1 just above the plasmon, is looked for only where the plasmon lies under 5 eV.", "At 633 nm, depending on the polarisation, it reflects 62% across c and 59% along c, a contrast of 3 points.", "The absorption of a small sphere of it in water has no strong, clear peak between 0.5 and 5 eV, but rises to 60 μm² per μm³ by 5 eV. The sphere's plasmon needs ε₁ near −3.5 and a small ε₂.", "From 0.45 eV to 1.89 eV, ε₁ is negative for one polarisation and positive for another, and that is the widest of several such stretches. But to count as hyperbolic it has to be larger in size than ε₂ in both, and no such range is 0.05 eV wide. Within that stretch it comes nearest at 0.77 eV, where ε is −21 + 51i across c and 11 + 24i along c."]}, "run_times": {"this_property": ["r²SCAN single point with independent-particle optics (10 atoms, 294 k-points, 147-point k-mesh for the optics, 153 bands, k·p interpolation between the k-points): 2.0 min on 4 vCPUs (AMD EPYC)."]}}